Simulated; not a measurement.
{"formula": "RbB3O5", "space_group": "P2_12_12_1", "property": "band gap under pressure", "method": {"name": "r²SCAN, from cells of slightly less and more volume with the shape and atoms relaxed, at 0 K", "program": "dft", "known_error": "In our tests of r²SCAN on nine mostly stiff crystals without moments, the gap's dE/d ln V was on average 1.0 eV from the measured one and its dE/dP 7 meV per GPa, though a soft crystal's error per GPa can be many times that."}, "notes": ["The remaining notes are on the crystal's structure and ground state.", "The gap in r²SCAN is typically 20 to 30% too narrow, by our tests."], "structure": {"cell": {"a": 6.226, "b": 8.461, "c": 8.735}, "sites": [["Rb", "4a", 0.134, 0.1566, 0.3964], ["B", "4a", 0.128, 0.21, 0.7974], ["B", "4a", 0.1315, 0.4996, 0.7563], ["B", "4a", 0.2149, 0.3805, 0.0087], ["O", "4a", 0.0909, 0.061, 0.7435], ["O", "4a", 0.1292, 0.3357, 0.6997], ["O", "4a", 0.1736, 0.2298, 0.9515], ["O", "4a", 0.2175, 0.5072, 0.9131], ["O", "4a", 0.2359, 0.3946, 0.1628]], "relaxed_in": "r²SCAN", "starting_structure": "a measured one from the Crystallography Open Database"}, "values": {"gap_slope_with_pressure_meV_per_GPa": 320, "gap_slope_with_log_volume_eV": -6.45, "least_direct_gap_slope_with_log_volume_eV": -6.45, "hydrostatic_bulk_modulus_GPa": 20.2}, "ground_state": {"method": "r²SCAN", "program": "dft", "energy_above_hull_meV_per_atom": 1, "band_gap_eV": 6.09, "magnetic_order": "none"}, "notes_on_the_results": {"notes": ["With 2% less and more volume (steps of 0.02 in ln V), and the shape and atoms relaxed, the pressure changes by +0.43 and −0.37 GPa, which is a bulk modulus of 20.2 GPa. Each 1% of volume changes a by 0.84%, b by 0.16% and c by 0.00%.", "The r²SCAN gap changes by +132 meV when squeezed and by −126 meV when stretched, so dE/d ln V is −6.45 eV and dE/dP is 319.9 meV per GPa.", "The least direct gap changes by +132 meV when squeezed and by −126 meV when stretched, so its dE/d ln V is −6.45 eV and its dE/dP is 319.7 meV per GPa."]}, "run_times": {"this_property": ["r²SCAN relaxation in a fixed cell, 8 runs (36 atoms, 90 k-points): from 31 s (3 steps) to 81 s (6 steps) on 16 vCPUs (AMD EPYC), summing to 5.5 min.", "r²SCAN single point with band energies, 3 runs (36 atoms, 24 k-points, bands at 48 k-points): 19 to 21 s each on 16 vCPUs (AMD EPYC), summing to 61 s.", "Together these used 1.7 vCPU-hours."]}}